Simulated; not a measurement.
{"formula": "CuCrW2O8", "space_group": "C2/c", "property": "altermagnetism and spin splitting", "method": {"name": "r²SCAN+U (U = 1 eV on Cr and 3 eV on W)", "program": "dft", "known_error": "Its classing of a given order agreed with a second analysis for all 137 antiferromagnets in our tests, so it is as sure as the calculated order and structure."}, "notes": ["In the calculated order, spins are opposed in all of the Cr–Cr pairs at 4.67 Å and in none at 4.92 Å. The real crystal's pattern can be another.", "The values leave out spin–orbit coupling.", "The remaining notes are on the crystal's structure and ground state.", "r²SCAN binds monovalent Cu in oxides too weakly against divalent Cu and the metal, by about 0.1 eV for each Cu atom in our test against measurement. So it makes Cu₂O unstable against CuO and Cu, though the real one is stable.", "In our tests on oxides, the gap in r²SCAN with a U missed measured ones by 0.5 eV on average, and was about as often too wide as too narrow.", "r²SCAN+U can choose the wrong magnetic order, or give one to a crystal that really has none."], "structure": {"cell": {"a": 9.244, "b": 11.368, "c": 4.923, "beta": 90.31}, "sites": [["Cu", "4e", 0, 0.1596, 0.25], ["Cr", "4e", 0, 0.6747, 0.25], ["W", "8f", 0.2489, 0.4106, 0.2572], ["O", "8f", 0.1178, 0.3189, 0.0846], ["O", "8f", 0.1228, 0.1947, 0.6076], ["O", "8f", 0.1354, 0.44, 0.5807], ["O", "8f", 0.145, 0.0486, 0.0563]], "relaxed_in": "r²SCAN+U (U = 1 eV on Cr and 3 eV on W)", "starting_structure": "a calculated one from the Alexandria database"}, "values": {"is_altermagnet": false, "largest_spin_moment_within_a_sphere_μB": 2.42}, "ground_state": {"method": "r²SCAN+U", "program": "dft", "energy_above_hull_meV_per_atom": 28, "magnetic_order": "antiferromagnetic"}, "notes_on_the_results": {"notes": ["It isn't an altermagnet, since an inversion takes one spin's atoms to the other's, which makes the two spins' bands the same at every k-point. None of the orders that were searched is one."]}}